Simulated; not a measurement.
{"formula": "Ca2InGa2", "space_group": "Cmmm", "property": "electric field gradients and quadrupole couplings", "method": {"name": "r²SCAN", "program": "dft", "known_error": "In our tests on 74 crystals, 83 quadrupole couplings of various elements lay typically 10% from the measured ones, and within 25% four times in five, though small ones can be far off."}, "notes": ["The gradients are for atoms at rest. Vzz is the tensor's principal value of largest size. A coupling is the size of eQVzz/h, for the isotope's tabulated quadrupole moment Q (Stone, IAEA, INDC(NDS)-0833, 2021).", "Spin–orbit coupling is left out, which can move the gradients at and beside In. In our tests it moved some heavy elements' by next to nothing, and Bi's in Bi₂Se₃ by over half."], "caution": "Some of these results are doubtful; see the notes after them.", "values": {"sites": {"Ca": {"Vzz_1e21_V_per_m2": -0.32, "asymmetry": 0.2, "isotope": "43Ca", "quadrupole_coupling_size_MHz": 0.316, "highest_NQR_line_MHz": 0.067}, "In": {"Vzz_1e21_V_per_m2": -3.79, "asymmetry": 0.05, "isotope": "115In", "quadrupole_coupling_size_MHz": 70.8, "highest_NQR_line_MHz": 11.8}, "Ga": {"Vzz_1e21_V_per_m2": -6.65, "asymmetry": 0.96, "Vzz_axis": "along a", "isotope": "69Ga", "quadrupole_coupling_size_MHz": 27.5, "highest_NQR_line_MHz": 15.7}}}, "structure": {"cell": {"a": 4.304, "b": 14.963, "c": 3.785}, "sites": [["Ca", "4i", 0, 0.1224, 0], ["In", "2c", 0.5, 0, 0.5], ["Ga", "4j", 0, 0.2943, 0.5]], "relaxed_in": "r²SCAN", "starting_structure": "a calculated one from the Alexandria database"}, "ground_state": {"method": "r²SCAN", "program": "dft", "energy_above_hull_meV_per_atom": 70, "magnetic_order": "none"}, "notes_on_the_results": {"notes": ["By Löwdin's projections, Ga's p orbital along the axis of Vzz holds 0.81 electrons, and the two across it 0.76 each on average. These counts move charge from anions to cations, so they compare only between sites with like neighbours, and to about 0.03 electron. In our tests an imbalance of under 0.2 electron followed the gradient poorly.", "At Ca and In, a coarser mesh of k-points may change the gradient by up to a quarter, or by 0.04 × 10²¹ V/m² where it is small.", "Where the asymmetry is near 1, Vzz's sign and axis say little."]}, "run_times": {"this_property": ["r²SCAN single point with electric field gradients (5 atoms, 3,234 k-points): 24 s on 16 vCPUs (Intel Xeon).", "r²SCAN single point with electric field gradients (5 atoms, 1,500 k-points): 26 s on 4 vCPUs (Intel Xeon).", "r²SCAN single point (5 atoms, 792 k-points): 18 s on 4 vCPUs (Intel Xeon).", "Together these used 9.3 vCPU-minutes."]}}